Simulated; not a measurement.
{"formula": "YAg3Se3", "space_group": "R-3", "property": "elastic stiffness", "method": {"name": "r²SCAN, from the stresses under strains of about 1% with the atoms relaxed, at 0 K", "program": "dft", "known_error": "In our tests of r²SCAN on semiconductors and insulators without moments, the bulk modulus was typically 6% from the measured one (167 crystals), and the shear modulus 4%, mostly too high (57)."}, "notes": ["The constants are the independent ones, in Voigt's notation, with x along a and y in the plane of a and b.", "The first three moduli are a polycrystal's, as Hill's means of Reuss's and Voigt's bounds, and they give the sound speeds and the Debye temperature. The hydrostatic bulk modulus is a single crystal's, in the limit of zero pressure. The minimum conductivity is Cahill's estimate of what vibrations alone would carry in the same solid fully disordered, at high temperature, and isn't the crystal's.", "An elastically stable crystal can still have unstable vibrations.", "The remaining notes are on the crystal's structure and ground state.", "r²SCAN puts Cu's and Ag's filled d levels too high, so such a compound's gap is typically 0.6 to 1.1 eV too narrow, and can close."], "structure": {"cell": {"a": 7.428, "c": 20.913}, "sites": [["Ag", "18f", 0.0033, 0.3425, 0.3713], ["Y", "6c", 0, 0, 0.1664], ["Se", "18f", 0.001, 0.6628, 0.4274]], "relaxed_in": "r²SCAN", "starting_structure": "a calculated one from the Alexandria database"}, "values": {"bulk_modulus_GPa": 46.3, "shear_modulus_GPa": 22.2, "young_modulus_GPa": 57.5, "poisson_ratio": 0.29, "elastically_stable": true, "elastic_constants_GPa": {"C11": 71.5, "C12": 33.4, "C13": 31.1, "C33": 83.3, "C44": 26.6, "C14": 1.1, "C15": 5.8}, "density_g_per_cm3": 6.47, "hydrostatic_bulk_modulus_GPa": 46.2, "bulk_modulus_bounds_GPa": [46.2, 46.4], "shear_modulus_bounds_GPa": [21.3, 23.2], "universal_anisotropy_index": 0.44, "bulk_over_shear_modulus": 2.08, "young_moduli_along_x_y_z_GPa": [49.5, 49.5, 64.9], "linear_compressibilities_along_x_y_z_per_TPa": [7.67, 7.67, 6.28], "longitudinal_sound_speed_km_per_s": 3.42, "transverse_sound_speed_km_per_s": 1.85, "mean_sound_speed_km_per_s": 2.07, "debye_temperature_K": 214, "minimum_lattice_thermal_conductivity_W_per_m_K": 0.48}, "ground_state": {"method": "r²SCAN", "program": "dft", "energy_above_hull_meV_per_atom": 24, "magnetic_order": "none"}, "run_times": {"this_property": ["r²SCAN relaxation in a fixed cell for the elastic constants, 5 runs (14 atoms, 4×4×4 k-mesh): from 11 s (3 steps) to 31 s (4 steps) on 16 vCPUs (AMD EPYC), summing to 1.9 min."]}}